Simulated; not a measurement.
{"formula": "MgMn3Fe3P4", "space_group": "P-6m2", "property": "altermagnetism and spin splitting", "method": {"name": "r²SCAN", "program": "dft", "known_error": "Its classing of a given order agreed with a second analysis for all 137 antiferromagnets in our tests, so it is as sure as the calculated order and structure."}, "notes": ["The remaining notes are on the crystal's structure and ground state.", "r²SCAN puts the magnetic metals Cr, Fe and Co too low in energy beside many of their compounds, so one that has been made can seem unstable, most of all where that element is among its competing phases.", "A non-collinear magnetic order, of which none was calculated, may be lower.", "r²SCAN can give a metal moments that are too large, or that the real one lacks, and can choose the wrong order."], "caution": "The crystal's structure or ground state is in some doubt; see the notes after the results.", "values": {"is_altermagnet": false, "largest_spin_moment_within_a_sphere_μB": 2.61}, "structure": {"cell": {"a": 6.949, "c": 3.345}, "sites": [["Mg", "1a", 0, 0, 0], ["Mn", "3k", 0.2018, 0.7982, 0.5], ["Fe", "3j", 0.533, 0.467, 0], ["P", "1c", "1/3", "2/3", 0], ["P", "3k", 0.8211, 0.1789, 0.5]], "relaxed_in": "r²SCAN", "starting_structure": "a calculated one from the Open Quantum Materials Database"}, "ground_state": {"method": "r²SCAN", "program": "dft", "energy_above_hull_meV_per_atom": 134, "magnetic_order": "antiferromagnetic"}, "notes_on_the_results": {"notes": ["In the calculated order, spins are parallel out to 2.74 Å, and opposed in 2/3 of the Fe–Fe pairs at 2.79 Å and in none at 3.34 Å. The real crystal's pattern can be another.", "It isn't an altermagnet, since a translation takes one spin's atoms to the other's, which makes the two spins' bands the same at every k-point. None of the orders that were searched is one.", "The remaining notes are on the crystal's structure and ground state.", "In its magnetic order, a distortion shifts atoms by up to 0.03 Å, which is averaged out in the structure that is given."]}}